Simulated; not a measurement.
{"formula": "ScNbSb", "space_group": "Pnma", "property": "optical response and colour of a metal", "method": {"name": "r²SCAN", "program": "dft", "known_error": "In our tests on 21 metals, its reflectance near 633 nm missed the measured one by 4 percentage points in the median, but by 19 to 28 in copper, TiN and AuAl₂, and in an earlier test by 38 in VN."}, "notes": ["The spectrum is that of independent particles, without local fields or spin–orbit coupling. The free electrons' damping isn't calculated, but taken as 0.1 eV. The transitions between bands are smeared by 0.1 eV, and their lifetimes, which would smooth peaks and dips, are left out.", "A reflectance is a flat surface's at normal incidence, and the colour is that of its mirror reflection in daylight. They and ε are means over polarisations. The film is free-standing and has that mean ε, and the sunlight is AM1.5G. The sphere is far smaller than the wavelength, and a value for a range is a mean over photon energy.", "The lowest plasmon is taken as the first energy at which ε₁ rises through zero with an ε₂ under 2, or under 5 if that zero is sharp. The strongest peak of energy loss can lie far higher. Over 8 eV ε₁ often grazes zero, so the plasmon can be many eV wide, and another zero could have counted. Its energy hasn't been tested against measurement."], "values": {"unscreened_plasma_energy_of_free_electrons_eV": 2.81, "least_unscreened_plasma_energy_over_polarisations_eV": 2.22, "polarisation_of_plasmon_and_onset": "along b", "lowest_plasmon_eV": 17.21, "interband_onset_eV": null, "reflectance_percent": {"450 nm": 46, "550 nm": 48, "633 nm": 51, "650 nm": 52}, "permittivity_at_633_nm": {"ε1": 3.3, "ε2": 19}, "interband_ε2": {"0.5 eV": 28, "0.75 eV": 32, "1 eV": 29, "1.25 eV": 24, "1.5 eV": 21, "2 eV": 19, "3 eV": 15, "5 eV": 9.0}, "colour_CIELAB": {"L*": 75, "a*": 1, "b*": 2, "C*": 2}, "sunlight_absorbed_by_an_opaque_piece_percent": 49, "daylight_through_a_10_nm_film_percent": 26, "width_of_hyperbolic_range_eV": 0.0, "absorption_of_a_small_sphere_in_water_um2_per_um3": {"400 to 700 nm": 14, "700 to 1350 nm": 4.8}, "mean_interband_ε2_from_800_to_2500_nm": 28}, "structure": {"cell": {"a": 7.421, "b": 3.828, "c": 8.95}, "sites": [["Sc", "4c", 0.0589, 0.25, 0.1636], ["Nb", "4c", 0.1198, 0.25, 0.5555], ["Sb", "4c", 0.2412, 0.25, 0.8577]], "relaxed_in": "r²SCAN", "starting_structure": "a calculated one from the Alexandria database"}, "ground_state": {"method": "r²SCAN", "program": "dft", "energy_above_hull_meV_per_atom": 71, "magnetic_order": "none"}, "notes_on_the_results": {"notes": ["The free electrons' plasma energy is 2.81 eV (2.2 along a, 3.3 along b and 2.8 along c). The plasmon is given for light polarised along b, where the crystal conducts best. That polarisation's ε₁ first rises through zero at 0.50 eV, but with an ε₂ of 24 that is too damped to count as a plasmon. The lowest zero that is sharp, or has little loss, is the plasmon at 17.21 eV.", "Up to 8 eV, the mean ε₂ of the transitions between bands has a local peak of 35 at 0.7 eV. For light polarised along b, the ε₂ of the transitions between bands is already over 1 at 0.3 eV, the lowest energy that is looked at, so no onset is given. A clear window, in which it stays under 1 just above the plasmon, is looked for only where the plasmon lies under 5 eV.", "At 633 nm, depending on the polarisation, it reflects 52% along a, 49% along b and 51% along c, a contrast of 3 points.", "The absorption of a small sphere of it in water has no strong, clear peak between 0.5 and 5 eV, but rises to 44 μm² per μm³ by 5 eV. The sphere's plasmon needs ε₁ near −3.5 and a small ε₂.", "From 3.21 eV to 4.08 eV, ε₁ is negative for one polarisation and positive for another, and that is the widest of several such stretches. But to count as hyperbolic it has to be larger in size than ε₂ in both, and no such range is 0.05 eV wide. Within that stretch it comes nearest at 3.64 eV, where ε is −0.32 + 11i along a, −3.9 + 11i along b and 1.3 + 10i along c."]}, "run_times": {"this_property": ["r²SCAN single point with independent-particle optics (12 atoms, 240 k-points, 120-point k-mesh for the optics, 193 bands, k·p interpolation between the k-points): 6.7 min on 4 vCPUs (Intel Xeon)."]}}